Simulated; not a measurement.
{"formula": "Yb4Mg3H14", "space_group": "P-62m", "property": "surface energy and band edges", "of": {"face": "(1 0 -1 1)", "terminations": ["H, with half a plane of H at 0.69 Å and YbH at 0.94 Å beneath it as cut", "half a plane of H, with Mg at 0.44 Å and Mg at 0.95 Å beneath it as cut"]}, "method": {"name": "r²SCAN on a slab", "program": "dft"}, "notes": ["The cut isn't flat, but goes round some atoms.", "The cut breaks 15.3 Yb–H (2.25 to 2.40 Å) and 11.5 Mg–H (1.81 to 2.32 Å) bonds per nm², for the two new faces together.", "The slab's two sides differ, so its energy and stress are their means, and any pair of numbers is in the order of the terminations.", "The slab is bare and stoichiometric. A learned potential (PET-OMat) chose its cut and starting positions, from which r²SCAN relaxed it, with its middle held.", "The values leave out spin–orbit coupling.", "The remaining notes are on the crystal's structure and ground state.", "r²SCAN binds trivalent Yb too weakly, by about 0.6 eV for each Yb atom beyond its usual error, and divalent YbCl₂ by 0.4, in our tests against measurement.", "r²SCAN puts ytterbium's filled 4f states too high, so the real gap may be much wider than r²SCAN's.", "With spin–orbit coupling a gap in r²SCAN is usually too narrow, so it needn't be nearer the real one than the gap without."], "caution": "Some of these results are doubtful; see the notes after them.", "structure": {"cell": {"a": 6.115, "c": 6.712}, "sites": [["Yb", "2c", "1/3", "2/3", 0], ["Yb", "2e", 0, 0, 0.2339], ["Mg", "3g", 0.4383, 0, 0.5], ["H", "2d", "1/3", "2/3", 0.5], ["H", "3f", 0.7367, 0, 0], ["H", "3g", 0.7739, 0, 0.5], ["H", "6i", 0.382, 0, 0.2163]], "relaxed_in": "r²SCAN", "starting_structure": "a calculated one from the Materials Project", "slab": {"atoms": 105, "thickness_A": 20.8, "surface_cell": {"a": 6.11, "b": 9.08, "gamma": 70.3}}}, "values": {"mean_surface_energy_J_per_m2": null, "ionisation_energy_eV": null, "electron_affinity_eV": null}, "ground_state": {"method": "r²SCAN", "program": "dft", "energy_above_hull_meV_per_atom": 14, "magnetic_order": "none"}, "notes_on_the_results": {"notes": ["More than 3.5 Å below the face, neighbouring atoms move 0.5 Å against each other as the slab relaxes, so it may no longer be a piece of this crystal. So its figures are unreliable, and none is given as a value."], "on_the_method": {"known_error": "None applies, since it gives no value."}}, "run_times": {"this_property": ["The learned potential PET-OMat, first guess at the structure, which DFT may not use (21 atoms): 7 s on 4 vCPUs (Intel Xeon).", "The learned potential PET-OMat, screening and relaxations of candidate slabs, 4 runs (at most 128 atoms): from 2.7 min (1 face) to 20 min (12 faces) on 16 vCPUs, summing to 37 min.", "r²SCAN single point, 35 runs: from 12 s (21 atoms, 810 k-points) to 12 min (210 atoms, 30 k-points, cell with vacuum) on 16 vCPUs (AMD EPYC), summing to 1.8 h.", "r²SCAN single point, 4 runs (21 atoms): from 16 s (150 k-points) to 58 s (180 k-points) on 4 vCPUs (AMD EPYC), summing to 2.5 min.", "r²SCAN relaxation in a fixed cell, 14 runs (cell with vacuum): from 52 s (63 atoms, 24 k-points, 2 steps) to 9.6 min (168 atoms, 18 k-points, 9 steps) on 16 vCPUs (AMD EPYC), summing to 55 min.", "r²SCAN single point with band energies, 3 runs (bands at 17 k-points, cell with vacuum): from 5.4 min (126 atoms, 45 k-points) to 11 min (168 atoms, 36 k-points) on 16 vCPUs (AMD EPYC), summing to 26 min.", "r²SCAN single point with band energies, 2 runs (21 atoms, bands at 1 k-point): 9 s (100 k-points) and 13 s (5×5×5 k-mesh) on 4 vCPUs (AMD EPYC).", "HSE06 single point with band energies (21 atoms, 100 k-points, bands at 5 k-points): 2.2 min on 16 vCPUs (AMD EPYC).", "HSE06 single point, with its SCF unconverged, 4 runs (105 atoms, 8 k-points, cell with vacuum): 33 to 45 min each on 32 vCPUs (AMD EPYC), summing to 2.6 h.", "Together these used 144 vCPU-hours.", "These runs were for 8 cuts of its faces together."]}}